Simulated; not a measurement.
{"formula": "Pr4O4(PO4)Cl", "space_group": "Pmn2_1", "property": "effective masses", "method": {"name": "r²SCAN without spin–orbit coupling or phonons, as the bare bands' conductivity masses, averaged over each edge's carriers at 300 K", "program": "Our DFT code and BoltzTraP2 26.3.1", "known_error": "We have no test with 4f electrons in the core, and in our tests against HSE06 with spin–orbit coupling, r²SCAN's mean masses were 8% off for the electrons of 12 semiconductors and 13% off for the holes of nine, which were mostly too light."}, "notes": ["A carrier's mass is the harmonic mean over directions.", "The distance to the next band is the least at one k-point, among the states within 0.1 eV of the edge.", "Real 4f levels, which are left out, can lie within the gap, and then take the place of a band edge.", "Values are capped at 50 mₑ. A heavier mass is only rough, and the interpolation's noise can make it far too light.", "Coordinates of k are in the reciprocal axes of the conventional cell.", "The remaining notes are on the crystal's structure and ground state.", "Pr is calculated as trivalent, with its 4f electrons held in the core, so their moment and levels are left out. Its PAW file is pslibrary's, regenerated with an added f projector that was set by agreement with VASP.", "Pr's filled 4f level can really lie above the anions' bands, and narrow the gap greatly.", "The gap in r²SCAN is usually too narrow, unless a real 4f level lies inside it."], "caution": "The crystal's structure or ground state is in some doubt; see the notes after the results.", "structure": {"cell": {"a": 13.161, "b": 5.824, "c": 5.885}, "sites": [["Pr", "4b", 0.1599, 0.0116, 0], ["Pr", "4b", 0.1668, 0.4927, 0.4717], ["P", "2a", 0, 0.5271, 0.9393], ["O", "2a", 0, 0.4392, 0.69], ["O", "2a", 0, 0.7919, 0.9326], ["O", "4b", 0.0944, 0.4359, 0.064], ["O", "4b", 0.2335, 0.7548, 0.7406], ["O", "4b", 0.2531, 0.7589, 0.2329], ["Cl", "2a", 0, -0.0221, 0.4057]], "relaxed_in": "r²SCAN", "starting_structure": "a calculated one from the Materials Project"}, "values": {"electron_mass_mₑ": 1.9, "electron_masses_by_direction_mₑ": {"along a": 1.1, "along b": 2.9, "along c": 3.5}, "electron_density_of_states_mass_mₑ": 3.0, "effective_density_of_conduction_states_at_300_K_per_cm3": 1.3e+20, "conduction_bottom_at": "Γ", "distance_to_the_next_conduction_band_eV": 0.1, "hole_mass_mₑ": 3.0, "hole_masses_by_direction_mₑ": {"along c": 1.9, "along b": 2.2, "along a": "over 50"}, "hole_density_of_states_mass_mₑ": 7.1, "effective_density_of_valence_states_at_300_K_per_cm3": 4.7e+20, "valence_top_at": "near k = (0.33, 0.5, 0)", "distance_to_the_next_valence_band_eV": 0.0}, "ground_state": {"method": "r²SCAN", "program": "our DFT code", "energy_above_hull_meV_per_atom": 2, "magnetic_order_without_4f_moments": "none"}, "notes_on_the_results": {"notes": ["Holes, whose edge lies at a point near k = (0.33, 0.5, 0): 1.90 mₑ along c, 2.17 along b and 54 along a, with a harmonic mean of 2.99. Their density-of-states mass, with all bands and valleys, is 7.08 mₑ. At the edge's own wavevector, the next band lies 0.02 eV lower. Among the states within 0.1 eV of the edge, that vertical distance falls to zero.", "The remaining notes are on the crystal's structure and ground state.", "The crystal's relaxation moved far from the starting structure."]}, "run_times": {"this_property": ["Our DFT code, r²SCAN single point with band energies, 6 runs (28 atoms, 24 k-points): from 21 s (bands at 36 k-points) to 88 s (bands at 320 k-points) on 16 vCPUs (AMD EPYC), summing to 6.0 min.", "Our DFT code, r²SCAN single point with band energies (28 atoms, 24 k-points, bands at 1 k-point): 29 s on 4 vCPUs (AMD EPYC).", "BoltzTraP2, band interpolation and Boltzmann transport (28 atoms, 16 bands, 526 irreducible k-points): 20 s on 4 vCPUs (Intel Xeon).", "Together these used 1.7 vCPU-hours."]}}